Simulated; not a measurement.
{"formula": "SrEuVO2Br2", "space_group": "I4mm", "property": "effective masses", "method": {"name": "r²SCAN+U without spin–orbit coupling or phonons, as the bare bands' conductivity masses, averaged over each edge's carriers at 300 K", "program": "The DFT code and BoltzTraP2 26.3.1"}, "notes": ["A carrier's mass is the harmonic mean over directions.", "The distance to the next band is the least at one k-point, among the states within 0.1 eV of the edge.", "A density-of-states mass is that of one band with both spins which would hold as many carriers.", "Spin–orbit coupling on its heavy atoms can change the masses markedly.", "The moments are held in their order, which a real crystal may have lost at 300 K. Another order, even of nearly the same energy, can halve or double a heavy mass.", "Values are capped at 50 mₑ. A heavier mass is only rough, and the interpolation's noise can make it far too light.", "These masses can depend strongly on the U, and with the same U two codes differed by a quarter in one of our tests. Real carriers in such a crystal may hop as small polarons, which are left out.", "The remaining notes are on the crystal's structure and ground state.", "r²SCAN can make the volume of a compound of divalent Eu 5% too small.", "r²SCAN puts europium's filled 4f states too high, so the real gap may be much wider than r²SCAN's.", "r²SCAN+U can choose the wrong magnetic order, or give one to a crystal that really has none."], "caution": "Some of these results are doubtful; see the notes after them.", "values": {"electron_mass_mₑ": 0.85, "electron_masses_by_direction_mₑ": {"in the ab plane": 2.0, "along c": 0.4}, "electron_density_of_states_mass_mₑ": 0.67, "effective_density_of_conduction_states_at_300_K_per_cm3": 1.4e+19, "distance_to_the_next_conduction_band_of_its_spin_eV": 0.23, "distance_to_the_conduction_bottom_of_the_other_spin_eV": 0.24, "hole_mass_mₑ": 43, "hole_masses_by_direction_mₑ": {"in the ab plane": 29, "along c": "over 50"}, "hole_density_of_states_mass_mₑ": 13, "effective_density_of_valence_states_at_300_K_per_cm3": 1.2e+21, "distance_to_the_next_valence_band_of_its_spin_eV": 0.0, "distance_to_the_valence_top_of_the_other_spin_eV": 0.34}, "structure": {"cell": {"a": 4.167, "c": 16.037}, "sites": [["Sr", "2a", 0, 0, 0], ["Eu", "2a", 0, 0, 0.1964], ["V", "2a", 0, 0, 0.6], ["O", "4b", 0, 0.5, 0.0995], ["Br", "2a", 0, 0, 0.4241], ["Br", "2a", 0, 0, 0.773]], "relaxed_in": "r²SCAN+U (U = 1 eV on V)", "starting_structure": "a calculated one from the Open Quantum Materials Database"}, "ground_state": {"method": "r²SCAN+U", "program": "dft", "energy_above_hull_meV_per_atom": 102, "magnetic_order": "ferrimagnetic", "kind_of_order_is_decided_in_this_method": false}, "notes_on_the_results": {"notes": ["Holes: 28.8 mₑ in the ab plane and 3000 along c, with a harmonic mean of 43.0. Their density-of-states mass, that of one band with both spins which would hold as many carriers as all their valleys do, is 13.3 mₑ. At the edge's own wavevector, the next band of its spin lies 0.09 eV lower. Among the states within 0.1 eV of the edge, that vertical distance falls to zero. The other spin's edge lies about 0.34 eV lower.", "The gap of these bands, 0.88 eV, is well under HSE06's, 1.97, so their edges may be other states than the real ones, or have other shapes.", "The magnetic cell is twice as large as the crystal's primitive cell. That folds the bands, so the next band can be the same one, brought from another wavevector.", "r²SCAN+U puts europium's filled 4f states too high, so the holes here may be theirs where a real crystal's aren't.", "The remaining notes are on the crystal's structure and ground state.", "The lowest calculated mixture of competing phases rests on the fitted energy of V, with which that metal's compounds are usually off by 0.1 eV for each of its atoms, and seldom by over 0.3. Alloys and other metal-rich compounds of V are left out in r²SCAN+U, and one of them might lower the mixture.", "Going by its formulas, the lowest mixture of competing phases holds more trivalent Eu than the crystal does. r²SCAN binds that ion too weakly, and so puts the crystal too low against that mixture.", "The magnetic order is undecided, since the lowest states are too close to rank with confidence.", "The gap depends on the order: in r²SCAN+U and on the same k-points, another state, with opposed spins and no net moment, has a gap that is 0.14 eV wider.", "The magnetic order is in doubt, since the runs that ranked the orders may have filled the orbitals differently."], "on_the_method": {"known_error": "We have no test on magnets or on bands as narrow as its holes', whose masses depend strongly on the functional and the U, and whose real carriers often hop as small polarons."}}, "run_times": {"this_property": ["r²SCAN+U single point with band energies, 7 runs (14 atoms, 160 k-points, spin-polarised): from 21 s (bands at 42 k-points) to 5.6 min (bands at 255 k-points) on 16 vCPUs, summing to 12 min.", "BoltzTraP2, band interpolation and Boltzmann transport (14 atoms, 20 bands, 587 irreducible k-points): 23 s on 4 vCPUs (Intel Xeon).", "Together these used 3.2 vCPU-hours."]}}